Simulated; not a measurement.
{"formula": "BaMn2O4", "space_group": "P2_1/m", "property": "magnetic ordering temperature, exchange couplings and magnons", "method": {"name": "r²SCAN linear response, with a classical Monte Carlo", "program": "The DFT code and UppASD 6.0.2"}, "notes": ["The spins are turned slightly, with all the electrons free to relax, and the energy is mapped on E = −Σ J e·e over pairs of unit vectors, so a positive J favours parallel spins.", "The response leaves out the U with which the crystal was relaxed.", "The Curie–Weiss temperature is much rougher than an ordering temperature, and can have the wrong sign where couplings compete.", "A coupling's neighbours are the number of such pairs that an atom of its first site has, on average.", "With the same couplings, quantum spins S would have mean-field and Curie–Weiss temperatures (S + 1)/S times as large as these classical ones.", "An element's sites are numbered as they come in the structure.", "The remaining notes are on the crystal's structure and ground state.", "In our tests on oxides, the gap in r²SCAN with a U missed measured ones by 0.5 eV on average, and was about as often too wide as too narrow.", "r²SCAN+U can choose the wrong magnetic order, or give one to a crystal that really has none."], "caution": "Some of these results are doubtful; see the notes after them.", "values": {"neel_temperature_K": 141, "mean_field_temperature_K": 341, "curie_weiss_temperature_K": -384, "model_keeps_the_order": true, "magnon_bandwidth_meV": 48, "fastest_magnon_speed_km_per_s": 20, "mean_spins_with_what_they_induce_μB": {"Mn1": 3.92, "Mn2": 3.92}, "chief_couplings": [{"pair": "Mn1–Mn2", "distance_Å": 2.82, "neighbours": 1, "spins": "opposed", "J_meV": -30.0}, {"pair": "Mn1–Mn2", "distance_Å": 2.88, "neighbours": 1, "spins": "opposed", "J_meV": -21.1}, {"pair": "Mn1–Mn2", "distance_Å": 3.17, "neighbours": 2, "spins": "half opposed", "J_meV": -2.5}, {"pair": "Mn1–Mn2", "distance_Å": 6.21, "neighbours": 2, "spins": "half opposed", "J_meV": -0.06}, {"pair": "Mn2–Mn2", "distance_Å": 3.15, "neighbours": 1, "spins": "parallel", "J_meV": -3.2}, {"pair": "Mn2–Mn2", "distance_Å": 3.15, "neighbours": 1, "spins": "opposed", "J_meV": -2.4}, {"pair": "Mn2–Mn2", "distance_Å": 4.64, "neighbours": 2, "spins": "opposed", "J_meV": -19.6}, {"pair": "Mn1–Mn1", "distance_Å": 3.2, "neighbours": 1, "spins": "parallel", "J_meV": -2.4}, {"pair": "Mn1–Mn1", "distance_Å": 3.2, "neighbours": 1, "spins": "opposed", "J_meV": -1.7}, {"pair": "Mn1–Mn1", "distance_Å": 4.64, "neighbours": 2, "spins": "opposed", "J_meV": -17.2}]}, "structure": {"cell": {"a": 5.696, "b": 4.641, "c": 7.52, "beta": 100.88}, "sites": [["Ba", "2e", 0.2264, 0.25, 0.4091], ["Mn", "2e", 0.3484, 0.25, 0.8843], ["Mn", "2e", 0.8456, 0.25, 0.8951], ["O", "2e", 0.0442, 0.25, 0.7098], ["O", "2e", 0.1433, 0.25, 0.0625], ["O", "2e", 0.5601, 0.25, 0.7085], ["O", "2e", 0.6379, 0.25, 0.0652]], "relaxed_in": "r²SCAN+U (U = 1.7 eV on Mn)", "starting_structure": "a calculated one from the Open Quantum Materials Database"}, "ground_state": {"method": "r²SCAN+U", "program": "dft", "energy_above_hull_meV_per_atom": 11, "magnetic_order": "antiferromagnetic"}, "notes_on_the_results": {"notes": ["In this calculation it is an insulator.", "All of one atom's couplings add up to: Mn1 +83.4, Mn2 +89.5 meV. In such a sum each counts as positive where it favours this order. The model fades them out between 7 and 14 Å, and each sum is of the faded ones, though the chief couplings are given whole. In the model, parallel spins lie 94 meV per spin above this order, with the structure held.", "This order isn't quite stable in the model, but cooling it in UppASD finds nothing that is lower by a thousandth of its energy. But the DFT code, with all the couplings that its k-mesh gives and none faded out, warned that the order is unstable. So it is doubtful that the order holds, though the model keeps it.", "In one direction its order has next to no stiffness, since its layers or chains are hardly coupled or since couplings cancel, and a lone layer or chain of such spins never quite orders. So the Monte Carlo's figure is only an estimate: the temperature at which the order spreads across the finite sample that was simulated, or across one of its layers. Whether and where the real crystal orders would depend on its anisotropy and on quantum fluctuations, which are left out.", "The magnons are from linear spin-wave theory without anisotropy. The long waves' speed in the slowest direction couldn't be settled.", "The response is on a k-mesh of 60 points, with a smearing of 0.05 eV.", "For Cr, Mn, Fe and Ni, r²SCAN's couplings are usually too strong (judging by Alaei et al., arXiv:2504.15764). Classical spins order too low, which partly hides that in the temperature.", "The remaining notes are on the crystal's structure and ground state.", "Only estimates put some other structures of this formula higher, so one may still be lower. They rest partly on a stored DFT result in the DFT code's r²SCAN+U+rVV10, shifted by a fit to the scale of the DFT code's r²SCAN+U, and partly on structures that a learned potential relaxed, and DFT didn't."]}, "run_times": {"this_property": ["r²SCAN single point (28 atoms, 48 k-points, spin-polarised, light settings): 31 s on 16 vCPUs (AMD EPYC).", "r²SCAN single point with exchange couplings (28 atoms, 60 k-points, spin-polarised): 14 min on 16 vCPUs (Intel Xeon).", "UppASD, classical Heisenberg Monte Carlo temperature scan with the model's ground state and spin waves (8 spins and 916 couplings per cell, supercells of some thousands of spins): 4.9 min on 2 vCPUs (AMD EPYC).", "Together these used 4.0 vCPU-hours."]}}